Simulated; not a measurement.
{"formula": "K3CrNp3S8", "space_group": "R-3m", "property": "magnetic ground state among collinear orders", "method": {"name": "r²SCAN+rVV10", "program": "dft", "known_error": "On compounds of Ce, Yb and the actinides in our tests, it told rightly whether a magnet has a net moment or is an antiferromagnet in 29 of 41, and gave moments to 30 of 43 that have no magnetic order."}, "notes": ["The moments are spins alone, and a site's is that within a sphere whose radius is about 0.4 of its atom's shortest bond.", "A label such as S1 counts that element's sites, in the structure's order.", "The values with spin–orbit coupling rest on a further run, with no atom moved and the spins started along c. All the others leave it out. A small change in an actinide's spin doesn't show that the coupling matters little.", "The polarisation is averaged over about 0.1 eV.", "A partly filled 5f shell has several states in r²SCAN, and a calculation can end in one that is up to 0.1 eV per atom above the lowest, with another gap and another ranking of the magnetic orders.", "The moments on neptunium are the spins alone, without the orbital moment, which opposes the spin and is usually as large or larger. The real moments on neptunium, and their order, may be quite different, or they may vanish.", "Without a U, r²SCAN+rVV10 can turn an insulating sulfide or selenide with moments into a metal, as r²SCAN did GaV₄S₈ in our tests, though most such metals had no gap in HSE06 either.", "r²SCAN+rVV10 can give a metal moments that are too large, or that the real one lacks, and can choose the wrong order."], "caution": "Some of these results are doubtful; see the notes after them.", "structure": {"cell": {"a": 7.896, "c": 22.254}, "sites": [["K", "9d", 0.5, 0, 0.5], ["Cr", "3a", 0, 0, 0], ["Np", "9e", 0.5, 0, 0], ["S", "6c", 0, 0, 0.2633], ["S", "18h", 0.1539, 0.8461, 0.0634]], "relaxed_in": "r²SCAN+rVV10", "starting_structure": "a calculated one from the Alexandria database"}, "values": {"magnetic_order": "ferromagnetic", "kind_of_order_is_decided_in_this_method": false, "net_moment_μB_per_formula_unit": 14.0, "magnetisation_T": 0.41, "site_moments_μB": {"Cr": 2.98, "Np": 3.4, "S1": -0.05, "S2": -0.08}, "spin_polarisation_at_fermi_level_percent": 100, "whole_band_gap_of_the_insulating_spin_eV": 2.95, "with_spin_orbit": {"sizes_of_spin_moments_μB": {"Cr": 2.99, "Np": 3.24}, "net_spin_moment_μB_per_formula_unit": 13.6}, "without_it_on_the_same_k_points": {"sizes_of_spin_moments_μB": {"Cr": 2.98, "Np": 3.39}, "net_spin_moment_μB_per_formula_unit": 14.0}, "list_of_orders": [{"order": "spins opposed in none of the Cr–Np pairs at 3.95 Å, none of the Np–Np pairs at 3.95 Å and all of the Cr–Np pairs at 7.76 Å", "energy_meV_per_magnetic_atom": -0.1}, {"order": "parallel spins", "energy_meV_per_magnetic_atom": 0}, {"order": "Cr opposed to Np (spins opposed in all of the Cr–Np pairs at 3.95 Å, none of the Np–Np pairs at 3.95 Å and all of the Cr–Np pairs at 7.76 Å)", "energy_meV_per_magnetic_atom": 31}]}, "ground_state": {"method": "r²SCAN+rVV10", "program": "dft", "energy_above_hull_meV_per_atom": 54}, "notes_on_the_results": {"notes": ["By their coarse meshes of k-points, the list's energies can be several meV off.", "The magnetic order is undecided, since the lowest states are too close to rank with confidence. One of them has opposed spins and no net moment, and the values are for another.", "This is the lowest state found from nine collinear starts. The list's distances and energies, per Cr or Np atom, are from rougher runs with fewer k-points, on the structure relaxed from parallel spins. With the full k-points, and relaxed only where that promised a gain, the best other state lies within 0.1 meV per Cr or Np atom of it. The list leaves out further states, from +31 up.", "The Cr ions lie on a symmetry axis and, by a rough count from the net moment, may have their d level partly filled, and no run started from a Jahn–Teller distortion that alternates from ion to ion. So r²SCAN+rVV10 could have missed a gap that needs such a distortion, or an order of the orbitals or charges.", "It is a half-metal, with its gap in the minority spin. r²SCAN puts the filled 5f levels of neptunium too high and the empty ones too low, which can close a gap, and then makes its magnetic order and spin polarisation unreliable."]}}